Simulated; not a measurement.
{"property": "core-level binding energies and their shifts (XPS)", "surface": "hydroxylated MgO(111), with 13.1 bridging OH per nm²", "species": "AlMe3 (trimethylaluminium), adsorbed whole. Its Al is bonded to 1 O of the surface.", "structure_from": "r²SCAN+rVV10 in our DFT code relaxed it, after a search with a learned potential. It's the lowest structure found in which the adsorbate stays whole, and its reactions, which may lead lower, weren't searched for. In that functional it lies at -1.69 eV from the clean slab and the free adsorbate.", "series": ["Core levels after adsorption of the methylaluminium chlorides on hydroxylated MgO(111), with 13.1 bridging OH per nm², changing the number of Cl", "Core levels after adsorption of compounds of Al on hydroxylated MgO(111), with 13.1 bridging OH per nm², changing the ligands", "Core levels after adsorption of the compounds MMe3 on hydroxylated MgO(111), with 13.1 bridging OH per nm², changing the central atom M", "Core levels after adsorption of AlMe3 on hydroxylated crystalline oxides, changing the oxide"], "slab": "The slab was cut from the bulk crystal, with 3 layers of Mg, of which the lowest is held. Both its outer planes are of OH. Here its cell has 33 H, 48 O, 36 Mg, Al and 3 C in all, on 0.91 nm², which makes 1.09 of the added species per nm².", "definition": "A binding energy is the energy that takes one electron out of that atom's core shell, with the other electrons relaxed and the nuclei held, as in the main line of an X-ray photoelectron spectrum (XPS). It counts from the clean face's vacuum level, with the substrate's own lines held where they are on the clean face, as spectra are aligned in practice. A measured spectrum counts from the sample's Fermi level, and so lies several eV lower, so it's the distances between the lines here, the substrate's included, that compare with one. A shift is this line less the other, so that a positive one is a higher binding energy. Its initial-state part is the change in the depth of the shell's Kohn–Sham level without a hole, and its final-state part is the rest, which is negative where the hole is better screened. Satellites, multiplets and vibrations are left out.", "method": "Plane-wave PAW DFT in VASP 6.6.1, in r²SCAN, HSE06 and PBEsol, all on that one structure, with a cutoff of 450 eV, real-space projectors, Gaussian smearing of 0.05 eV, the Γ point, and the Coulomb kernel cut off across the vacuum. The PAW files are H, O, Mg_GW, Al_GW and C. Each energy is the difference of two self-consistent total energies, with and without the hole (ΔSCF). The hole is spherical and has no spin, and the rest of the core is frozen. The runs have no spin. The electron leaves the slab. Our own classical correction turns the thin slab, with a hole in every cell, into a thick solid with one hole. It treats the hole as a charge in a layered dielectric (after Komsa and Pasquarello, Phys. Rev. Lett. 110, 095505, 2013), whose permittivity is the slab's own answer to a field in r²SCAN. With a hole the bands' fillings are held, with few or no empty bands, so VASP's warnings of too few bands and of their order are expected. The energy is minimised until a step gains under 3 meV, or for at most 16 steps (twice, if those still gain over 30), in PBEsol from the ground state's orbitals, and then in each other functional from the last one's. That aims at the state which grows out of the ground state, though where the hole pulls an empty level down, electrons can drift into it. Charges are Bader's, from critic2, and count the hole's own. They're only a rough guide to a shift, since a hole makes its atom's basin swell, and the border between two atoms of one element moves easily. So a species' gain of Bader electrons overstates what the hole draws from the slab, most of all where its atom is bonded to the surface. A bond here is a distance within about 0.4 Å of the sum of two covalent radii.", "scale": "The calculation gives only differences, so each functional is made to match one measured line of each element, which no shift depends on: Al 2p3/2 at 72.7 eV from the Fermi level in aluminium (as given by Preobrajenski et al., 2021), with HSE06 made to match r²SCAN on AlCl3 gas instead; C 1s at 290.84 eV in CH4 gas (as given by Wang and Chong, 2025); O 1s at 539.9 eV in H2O gas (as given by Ozaki et al., 2016); Mg 2p3/2 at 49.5 eV from the Fermi level in magnesium (as given by the X-Ray Data Booklet), with HSE06 made to match r²SCAN on MgCp2 gas instead. ", "known_errors": "Our lab check was on OH, water and small molecules on oxides, half of them on TiO₂. r²SCAN missed 14 measured shifts between two lines of one element in one sample by 0.30 eV on average, or 11% of their mean size (HSE06 by 0.31 eV and PBEsol by 0.29 eV), and by 1.1 at most, and had the right sign in 14 of the 14 of 0.2 eV or more. It missed 4 distances between lines of unlike elements by 0.34 eV on average, or 0.16% (HSE06 by 0.26 eV and PBEsol by 0.53 eV), and by 0.5 at most. That met our own marks. It had no case like this one, with such a species on this sort of substrate, so these values' errors may be larger. The scale of Al and Mg is set in a metallic crystal, and carries over to other materials less well. On such scales r²SCAN's binding energies of gases were off from measurements by -0.1 to +0.1 eV for Sn, -1.2 to -0.3 eV for Ti, -1.1 to -0.3 eV for Cr, +0.3 to +0.4 eV for Fe and +0.2 to +0.9 eV for Co (at most 0.3%), and no other element was tested. A distance between such a line and another element's has that error too, and shifts between like compounds should be surer. On the molecules by which we chose the PAW files, r²SCAN's shifts differed on average from those of all-electron PySCF, whose whole core relaxes, by 0.15 eV for Al (6%; 6 molecules; 0.09 eV in the final-state part alone), 0.05 eV for C (1%; 10 molecules; 0.03 eV in the final-state part alone), 0.03 eV for O (2%; 8 molecules; 0.05 eV in the final-state part alone) and 0.29 eV for Mg (12%; 4 molecules; 0.07 eV in the final-state part alone). In tests on a few insulators and semiconductors, a line moved by 0.03 eV on average and 0.16 at most with the holes twice as far apart, at the same coverage (21 holes, in PBEsol); by 0.03 eV on average and 0.10 at most with a thicker slab (9 holes, in PBEsol); by 0.01 eV on average and 0.08 at most with a finer k-mesh (15 holes, in PBEsol); by 0.03 eV on average and 0.13 at most with a cutoff of 600 eV and exact projectors (9 holes, in r²SCAN). Between our thin slabs of one compound, the distance of the substrate's own lines from each other varies by up to about 0.4 eV (0.7 in SrTiO₃). No shift of a surface species from a free molecule was checked against measurements, and such a one also has the error of the face's vacuum level. The lines are for this coverage, and include the field of the species in the other cells. In three PBEsol tests outside metals, a quarter of the coverage moved a line by 0.14 to 0.37 eV, or 14 to 27% of the species' change to the vacuum level. A line also depends on its structure: bonds 0.02 Å shorter moved one molecule's Hf 4f by 0.22 eV.", "substrate": {"about": "Its own lines are of a hole on one atom near the clean slab's middle, which is only 3 Å under its outermost atoms, moved by their initial-state shifts to the mean of that element's atoms there.", "binding_energy_eV": {"Mg 2p3/2": {"r²SCAN": 51.51, "HSE06": 51.55, "PBEsol": 51.35}, "O 1s": {"r²SCAN": 532.23, "HSE06": 532.09, "PBEsol": 532.36}}, "electronic_permittivity_in_the_slab's_middle_in_r²SCAN": 2.9, "change_of_the_vacuum_level_from_the_clean_face's_in_r²SCAN_eV": 1.97}, "lines": [{"line": "Al 2p3/2", "atom": "Al1", "which_is": "Al in AlMe3, bonded to 3 C, and to O of the surface", "atoms_like_it_with_itself": 1, "bond_lengths_ang": {"C": [2.0, 2.0, 2.0], "surface O": [1.9]}, "height_over_the_clean_face's_outermost_heavy_atom_ang": 2.2, "binding_energy_eV": {"r²SCAN": 75.54, "HSE06": 75.44, "PBEsol": 75.47}, "shifts": [{"from": "free AlMe3's Al bonded to 3 C", "eV": {"r²SCAN": -3.8, "HSE06": -3.87, "PBEsol": -3.85}, "initial-state_part_in_r²SCAN_eV": -2.71, "final-state_part_in_r²SCAN_eV": -1.09}], "in_r²SCAN": {"bader_charge_without_and_with_the_hole_e": [2.33, 2.44], "species'_gain_of_bader_electrons_with_the_hole": 0.16, "correction_for_the_hole's_images_already_included_eV": 3.52}}, {"line": "C 1s", "atom": "C2", "which_is": "C in AlMe3, bonded to 3 H and Al", "atoms_like_it_with_itself": 3, "bond_lengths_ang": {"H": [1.1, 1.1, 1.1], "Al": [2.0]}, "height_over_the_clean_face's_outermost_heavy_atom_ang": 2.9, "binding_energy_eV": {"r²SCAN": 286.38, "HSE06": 286.37, "PBEsol": 286.48}, "shifts": [{"from": "free AlMe3's C bonded to 3 H and Al", "eV": {"r²SCAN": -3.08, "HSE06": -3.11, "PBEsol": -3.06}, "initial-state_part_in_r²SCAN_eV": -2.17, "final-state_part_in_r²SCAN_eV": -0.91}], "in_r²SCAN": {"bader_charge_without_and_with_the_hole_e": [-0.68, -1.34], "species'_gain_of_bader_electrons_with_the_hole": 0.08, "range_of_the_like_atoms'_initial-state_shifts_from_this_one_eV": [-0.02, 0.09], "correction_for_the_hole's_images_already_included_eV": 3.59}}, {"line": "O 1s", "atom": "O3", "which_is": "surface O bonded to H and 3 Mg, and to Al of the species", "atoms_like_it_with_itself": 1, "bond_lengths_ang": {"H": [0.98], "Mg": [2.2, 2.28, 2.32], "species Al": [1.9]}, "hydrogen_bonds": ["donated to O, 1.97 Å from the H"], "height_over_the_clean_face's_outermost_heavy_atom_ang": 0.3, "binding_energy_eV": {"r²SCAN": 534.81, "HSE06": 534.69, "PBEsol": 534.73}, "shifts": [{"from": "the substrate's own line", "eV": {"r²SCAN": 2.58, "HSE06": 2.61, "PBEsol": 2.37}, "initial-state_part_in_r²SCAN_eV": 2.17, "final-state_part_in_r²SCAN_eV": 0.41}], "in_r²SCAN": {"bader_charge_without_and_with_the_hole_e": [-1.54, -0.96], "correction_for_the_hole's_images_already_included_eV": 3.27}}], "agreement_of_the_functionals": {"shifts_whose_sign_they_agree_on": 3, "shifts_whose_sign_they_disagree_on": 0, "their_mean_span": "0.12 eV, or 4% of the shifts' mean size"}, "clean_face's_top_atoms'_binding_energies_in_r²SCAN_eV": ["O bonded to H and 3 Mg, 0.0 Å deep: 534.41", "O bonded to 6 Mg, 2.3 Å deep: 532.23"], "structure": {"about": "In Å, with z along the outward normal. The atoms with lines are numbered, and the rest of the species and the slab's nearest atoms follow.", "cell_ang": [[10.276, 0.0, 0.0], [-5.138, 8.899, 0.0], [0.0, 0.0, 22.0]], "atoms": ["Al1 0.00 0.00 0.00", "C2 0.14 -1.87 0.68", "O3 0.33 0.09 -1.87", "H 0.14 -1.79 1.78", "H 1.07 -2.41 0.44", "H -0.69 -2.54 0.45", "C -1.74 0.75 0.63", "H -1.73 0.57 1.71", "H -2.67 0.29 0.27", "H -1.85 1.84 0.53", "C 1.52 1.08 0.73", "H 1.44 1.11 1.83", "H 2.51 0.66 0.52", "H 1.54 2.13 0.42", "H 1.29 0.28 -1.76", "H -2.29 1.52 -1.29", "H 0.21 -2.75 -1.29", "H 2.76 1.72 -1.27", "Mg 1.06 -1.41 -3.29", "H -2.33 -1.32 -1.25", "Mg 1.05 1.67 -3.34", "H 0.23 2.98 -1.27", "Mg -1.51 0.12 -3.29", "H 2.76 -1.46 -1.25", "H 5.36 0.15 -1.25", "O 2.71 1.56 -2.21", "O -2.33 1.59 -2.25", "O 2.75 -1.35 -2.20", "O 0.20 -2.86 -2.24", "H -2.33 -4.32 -1.25", "O -2.31 -1.34 -2.20", "O 0.20 3.08 -2.22", "O 1.90 0.12 -4.45", "H -2.38 4.54 -1.25", "O -0.64 -1.34 -4.47", "O -0.64 1.59 -4.48", "O 5.35 0.12 -2.20", "Mg 3.65 0.12 -3.25"]}, "run_times": ["the ground state of a slab in VASP, in PBEsol and then r²SCAN and then HSE06, with its answer to a field (121 atoms): 1,141 s on 16 vCPUs (Intel Xeon).", "a core hole of a slab in VASP, in PBEsol and then r²SCAN and then HSE06, 3 runs (121 atoms): 273 to 450 s each on 16 vCPUs (AMD EPYC, Intel Xeon)."]}